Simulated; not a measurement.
{"formula": "Cu2CdSnTe3S", "space_group": "Cm", "property": "point defect", "of": {"defect": "Te vacancy", "site": ["Te", "2a", 0.6062, 0, 0.1873]}, "method": {"name": "DD-RSH-CAM supercell at one k-point, with the atoms held where r²SCAN+rVV10 left them after a search in PBEsol, and corrected for its size", "program": "VASP 6.6.1, with our DFT code for the band gap and the permittivities, and pydefect 0.10.1 for the correction", "known_error": "Seven anion vacancies' levels were 0.2 eV from measured ones on average."}, "notes": ["Those differ slightly, which adds to the error of any difference between the runs, and can by itself fail a check.", "The remaining notes are on the crystal's structure and ground state.", "The ground state's two gaps alone don't show whether spin–orbit coupling has inverted the bands.", "r²SCAN+rVV10 puts Cu's and Ag's filled d levels too high, so such a compound's gap is typically 0.6 to 1.1 eV too narrow, and can close."], "caution": "Some of these results are doubtful; see the notes after them.", "values": {"host_band_gap_eV": 0.86, "stable_charges": [0], "further_charges_may_be_stable": true, "transition_levels": []}, "structure": {"cell": {"a": 8.544, "b": 8.569, "c": 7.3, "beta": 125.2}, "sites": [["Cu", "4b", 0, 0.2241, 0], ["Cd", "2a", 0.4687, 0, 0.4588], ["Sn", "2a", 0.0053, 0, 0.4693], ["Te", "2a", 0.6062, 0, 0.1873], ["Te", "4b", 0.1336, 0.25, 0.763], ["S", "2a", 0.101, 0, 0.2046]], "relaxed_in": "r²SCAN+rVV10", "starting_structure": "a calculated one from the Open Quantum Materials Database"}, "ground_state": {"method": "r²SCAN+rVV10", "program": "our DFT code", "energy_above_hull_meV_per_atom": 32, "magnetic_order": "none"}, "notes_on_the_results": {"notes": ["Charges from +2 to 0 were calculated, in a supercell of 48 atoms whose images lie 11.3 Å apart. There, at one mean-value k-point, away from Γ, VASP relaxed seven defect structures with PBEsol, and then, with r²SCAN+rVV10, the best at each charge that the defect held. A relaxation stops, often at its first step in the second functional, once it is predicted to gain under 4 meV more in the first or 8 meV in the second, and that gain is counted. One that runs out of steps may have up to 50 meV left. The size correction (after Kumagai and Oba) uses a static permittivity of 12.5 to 14.3 by axis, from our DFT code's perturbation theory with r²SCAN. That functional gives this crystal a direct gap of only 0.22 eV, so the permittivity is a rough one, from a coarse k-mesh that avoids the points of high symmetry. Of two sites it is on the one that is lowest at a charge of +2, by 0.05 eV in PBEsol. Its other charges were started only there, and on another site its levels may differ.", "VASP then ran DD-RSH-CAM on one of the defect's structures and on the perfect cell, with the atoms held. Those are the states that were stable in r²SCAN or might become so, and the hybrid hasn't tested any other charge. The valence-band top is the perfect cell's highest level, moved by r²SCAN's step from its k-point to the true top, and the gap of 0.9 eV is DD-RSH-CAM's by our DFT code. These values leave out spin–orbit coupling, which narrows the ground state's gap by 0.08 eV. DD-RSH-CAM's share of exact exchange falls from 100% at short range to 8% at long range, which is the inverse of the crystal's electronic permittivity, and is half way between at 0.4 Å. In our tests DD-RSH-CAM gives Cu₂O its measured gap, but makes those of CuCl, CuBr and CuI 0.5 to 0.8 eV too wide.", "The defect is neutral at every Fermi level, with no level found in the gap. No positive state was found to be stable in the gap. No negative state was found to be stable in the gap.", "Counting from the valence-band top, the study from r²SCAN+rVV10's energies, in HSE06's gap of 0.7 eV, has no level in the gap.", "At a charge of 0, its 2 nearest Cu (at first 2.62 Å away) move about 0.6 Å outwards, its nearest Sn (at first 2.79 Å away) moves about 0.65 Å inwards, and its nearest Cd (at first 2.83 Å away) moves about 0.55 Å outwards.", "No run was made at a negative charge, since the search stops where PBEsol shows no level of the defect's own for more electrons, so such a state isn't ruled out."]}, "run_times": {"this_property": ["Our DFT code, r²SCAN DFPT permittivity and Born charges with their ground state (8 atoms, 180 k-points, 1,210-point k-mesh for the density and further k-points of its own for the field's response): 5.3 min on 16 vCPUs (AMD EPYC).", "Our DFT code, RPA@r²SCAN dielectric matrix at one q-point with its ground state (8 atoms, 4 k-points, 911 empty bands, 150 eV screening cutoff): 40 s on 16 vCPUs (AMD EPYC).", "Our DFT code, DD-RSH-CAM single point, 2 runs (8 atoms, 75 k-points): 2.2 to 2.6 min each on 16 vCPUs (AMD EPYC).", "Our DFT code, DD-RSH-CAM's screened stand-in single point with band energies, 2 runs (8 atoms, 75 k-points): 3.1 min (bands at 3 k-points) and 4.0 min (bands at 5 k-points) on 16 vCPUs (AMD EPYC).", "Our DFT code, r²SCAN single point, 2 runs (8 atoms): 8 s (45 k-points) and 16 s (180 k-points) on 4 vCPUs (AMD EPYC).", "Our DFT code, r²SCAN single point with band energies (8 atoms, 5×5×5 k-mesh, bands at 172 k-points): 20 s on 16 vCPUs (AMD EPYC).", "Our DFT code, r²SCAN single point with band energies, 2 runs (8 atoms, 5×5×5 k-mesh): 13 s (bands at 10 k-points) and 15 s (bands at 15 k-points) on 4 vCPUs (AMD EPYC).", "Our DFT code, HSE06 single point with band energies, 2 runs (8 atoms, 75 k-points): 96 s (bands at 5 k-points) and 2.2 min (bands at 3 k-points) on 16 vCPUs.", "Our DFT code, HSE06 single point (8 atoms, 75 k-points): 1.9 min on 16 vCPUs (Intel Xeon).", "Our DFT code, r²SCAN single point with band energies (8 atoms, 100 k-points, bands at 4 k-points): 23 s on 4 vCPUs (Intel Xeon 6975P-C).", "Our DFT code, r²SCAN DFPT permittivity and Born charges with their ground state (8 atoms, 45 k-points): 7.6 min on 4 vCPUs (AMD EPYC 9R45).", "Our DFT code, r²SCAN DFPT Γ-point phonons with their ground state (8 atoms, 45 k-points): 41 min on 4 vCPUs (Intel Xeon 6975P-C).", "pydefect, finite-size charge corrections, 4 runs: 2 to 3 s each on 4 vCPUs (Intel Xeon), summing to 10 s.", "Its runs, timed or not, include those on the perfect crystal, and the semilocal search for the defect's structures."]}}